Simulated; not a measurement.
{"formula": "Cs2AgVS4", "space_group": "Fddd", "property": "relaxed structure and ground state", "method": {"name": "PBEsol", "program": "dft", "in_general": "The crystal is relaxed with density functional theory in a plane-wave PAW code, using PBEsol, a GGA functional, with spin. DFT starts from a learned potential's guess (PET-MAD or PET-OMat) where that lies near the starting structure, and from the starting structure too where the guess goes far. A few collinear magnetic orders are tried wherever a moment survives, and the relaxation keeps the starting symmetry unless such an order lowers it. All this is at 0 K, for perfectly ordered crystals, without zero-point energy, spin–orbit coupling, a Hubbard U or long-range dispersion forces."}, "structure": {"origin_choice": 2, "cell": {"a": 5.72, "b": 13.947, "c": 23.974}, "sites": [["Cs", "16g", 0.125, 0.125, 0.4455], ["Ag", "8a", 0.125, 0.125, 0.125], ["V", "8b", 0.125, 0.125, 0.625], ["S", "32h", 0.0818, 0.2823, 0.9282]], "relaxed_in": "PBEsol", "starting_structure": "a measured one from the Crystallography Open Database", "before_relaxation": {"space_group": "Fddd", "origin_choice": 2, "cell": {"a": 5.846, "b": 13.943, "c": 24.241}, "sites": [["Cs", "16g", 0.125, 0.125, 0.446], ["Ag", "8a", 0.125, 0.125, 0.125], ["V", "8b", 0.125, 0.125, 0.625], ["S", "32h", 0.0788, 0.2821, 0.9278]]}}, "values": {"volume_Å3_per_atom": 29.88, "density_g_per_cm3": 3.84, "formation_energy_eV_per_atom": -1.007, "band_gap_eV": 1.38, "least_direct_gap_eV": 1.57, "magnetic_order": "none"}, "measured": ["Measured at an unlisted temperature: a = 5.846 Å, b = 13.943 Å and c = 24.241 Å (Tillinski et al., Zeitschrift für anorganische und allgemeine Chemie, 1998; COD 1509287). The relaxed volume is 3.2% smaller. In the measured cell, the relaxed fractional coordinates put every atom within 0.02 Å of its measured place."], "notes_on_the_results": {"notes": ["Relaxed Cs₂AgVS₄: space group Fddd, 16 atoms in the primitive cell, 29.88 Å³ per atom, 3.84 g/cm³", "Neighbours: Cs has 8 S at 3.44 to 3.83 Å. Ag has 4 S at 2.47 Å and 2 V at 2.86 Å [AgS₄ tetrahedron, angles 95 to 118°]. V has 4 S at 2.17 Å and 2 Ag at 2.86 Å [VS₄ tetrahedron, angles 107 to 114°]. S has 1 V at 2.17 Å, 1 Ag at 2.47 Å (V–S–Ag 76°) and 4 Cs at 3.44 to 3.83 Å.", "Formation energy: −1.007 eV per atom, from bcc Cs (space group Im-3m), fcc Ag (space group Fm-3m), bcc V (space group Im-3m) and orthorhombic S₈ (space group Fddd).", "Magnetism: no moments survive from a start with parallel spins.", "Band gap (PBEsol): 1.38 eV, indirect, from a point near k = (0.52, 0, 0.09) to Γ. The least direct gap is 1.57 eV, at a point near k = (0.5, 0, 0). Here k is in the reciprocal axes of the conventional cell."]}, "run_times": {"this_calculation": ["PBEsol single point, 2 runs (16 atoms): 13 s (20 k-points, spin-polarised) and 22 s (80 k-points) on 4 vCPUs (AMD EPYC).", "PBEsol relaxation (16 atoms, 20 k-points, 6 steps): 15 s on 4 vCPUs (AMD EPYC).", "PBEsol single point with band energies (16 atoms, 20 k-points, bands at 64 k-points): 17 s on 16 vCPUs (Intel Xeon).", "PBEsol single point with band energies, 2 runs (16 atoms, 20 k-points): 13 s (bands at 21 k-points) and 19 s (bands at 27 k-points) on 4 vCPUs (AMD EPYC).", "Together these used 10 vCPU-minutes."]}}